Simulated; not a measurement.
{"subject": "Segregation of C in place of Si to the coherent interface of C54 TiSi2(001) with O-terminated α-quartz SiO2(0001)", "series": ["Guests in place of Si at the coherent interface of C54 TiSi2(001) with O-terminated α-quartz SiO2(0001), in which the guest changes", "C in place of Si at the interfaces of TiSi2 (C54), in which the other material or the faces that meet changes"], "method": "Plane-wave PAW r²SCAN, at a cutoff of 540 eV, with no spin–orbit coupling, zero-point energy or entropy. The periodic cell has 108 sites and one guest for every 0.59 nm² of the interface, 8.2 Å from its images. Its size is fixed, and its second interface, whose atoms are held, is 12.8 Å away across the TiSi2. The learned potential PET-MAD proposed forms at the interface from 64 starts. r²SCAN relaxed 7 of those forms, mostly the likeliest to be lowest. The perfect crystal, in a cell of 96 sites, was searched likewise. Throughout, the perfect crystal included, the guest replaces one Si atom. It may prefer another sort of site, which isn't compared here. A guest beside a vacancy wasn't tried, and a large one may lie lower there. Nor was it tried on the sites of the SiO2 or inside that, where it may lie lower. Relaxations ran to 0.015 eV/Å, looser than the program's default, on 6 k-points with a Gaussian smearing of 0.25 eV. Each energy is a single point on 41 k-points, at a smearing of 0.15 eV, with a search for lower electronic states, extrapolated to no smearing. In those the program solves a few k-points and interpolates to the rest, which isn't its default, and the search's trials take a coarser mesh. The other cells' meshes are about as dense. The other methods are such single points on r²SCAN's lowest structures, scaled to their own volume of TiSi2: PBEsol (510 eV, lengths × 0.996) and RPBE (510 eV, lengths × 1.0114). Neighbours are an element's atoms up to 1.25 times as far as its nearest. A Bader charge is left out where the program warned that the basins are ill-defined. A segregation energy is a form's energy less that of the guest's lowest form in the perfect crystal, so a negative one means that the interface binds it. Whether the guest would dissolve or precipitate isn't tested.", "known_errors": "In our tests on 6 cases at interfaces, twice the area moved the lowest segregation energy by 0.04 eV on average (8% of the mean size, and at most 0.11 eV), and the change in the work of separation by 0.07 eV on average (8% of the mean size, and at most 0.18 eV). Harder searches on other potentials found a form over 0.05 eV lower, in the bulk or at the interface, in none of 20 random cases, and on the faces in 4 of 20. None of those tests had a compound wire or SiO2. ", "lab_check": "Too few measurements could be compared to pass or fail our segregation energies at interfaces. Against the only one, a loosely measured enthalpy at Al's interface with Al₂O₃, r²SCAN bound the guest too weakly, by 57% of the measured size.", "clean_interface": {"method": "r²SCAN", "surface_cells_of_wire_and_partner": [1, 1], "angle_between_their_shortest_lattice_vectors_deg": 0.1, "wire_strain_percent": 0, "partner_principal_strains_percent": [-2.9, -3.4], "wire_thickness_A": 12.8, "partner_thickness_A": 11.4, "wire_atoms_in_a_full_layer": 9, "wire_atoms_added_at_the_interface": -6, "wires_outer_layers": [{"atoms": 3, "spacing_from_the_partners_first_layer_A": 0.36}, {"atoms": 9, "spacing_from_the_partners_first_layer_A": 2.23}], "pairs_across_the_interface": {"Si-O": {"shortest_A": 1.65, "within_2.12_A": {"pairs_per_nm2": 6.8, "mean_A": 1.7}}, "Si-Si": {"shortest_A": 2.88}, "Ti-O": {"shortest_A": 1.94, "within_2.71_A": {"pairs_per_nm2": 11.9, "mean_A": 2.22}}, "Ti-Si": {"shortest_A": 2.91, "within_3.25_A": {"pairs_per_nm2": 3.4, "mean_A": 3.07}}}, "work_of_separation_J_m2": 6.42, "parted_face": "The faces keep the interface's own arrangement or number of atoms, so they aren't both perfect.", "work_of_adhesion_against_a_perfect_face_J_m2": 6.09, "work_of_parting_one_layer_within_the_wire_J_m2": 3.26, "bonds_that_the_partners_bare_face_formed_A": {"O-O": [1.61, 1.61, 1.61]}, "found_by": "learned potentials' searches over translations and the number of the wire's formula units, with the lowest forms relaxed in r²SCAN. The orientation and termination were chosen, and the interface was kept sharp."}, "in_the_perfect_crystal": [{"form": "off its site, with one Si site left empty 1.7 Å away", "r²SCAN": {"site_without_the_guest": {"neighbours": "5 Si at a mean 2.66 Å and 5 Ti at a mean 2.67 Å", "Voronoi_volume_A3": 13.9}, "guest_off_that_site_A": 1.73, "guest_to_neighbours_A": {"Si": [1.92, 1.92, 1.93], "Ti": [2.47, 2.55, 2.57, 2.61]}, "guest_Voronoi_volume_A3": 11.7, "largest_move_of_the_host_A": 0.23, "guest_Bader_charge_e": -2.54}}], "at_the_interface": [{"form": "in place of Si, 1.2 Å from the plane", "such_places_per_nm2": 1.7, "r²SCAN": {"site_without_the_guest": {"neighbours": "5 Ti at a mean 2.60 Å, 4 Si at a mean 2.67 Å and 4 O at a mean 3.49 Å", "Voronoi_volume_A3": 14.4}, "guest_off_that_site_A": 1.16, "guest_to_neighbours_A": {"Si": [1.82], "Ti": [2.02, 2.13, 2.16, 2.18]}, "guest_Voronoi_volume_A3": 11.0, "largest_move_of_the_host_A": 1.21, "guest_Bader_charge_e": -2.19, "segregation_energy_eV": -2.96}}, {"form": "in place of Si, 1.3 Å from the plane", "such_places_per_nm2": 1.7, "r²SCAN": {"site_without_the_guest": {"neighbours": "4 Si at a mean 2.52 Å and 4 Ti at a mean 2.73 Å", "Voronoi_volume_A3": 15.5}, "guest_off_that_site_A": 1.25, "guest_to_neighbours_A": {"Si": [1.82, 1.84], "Ti": [2.14, 2.17, 2.22]}, "guest_Voronoi_volume_A3": 10.4, "largest_move_of_the_host_A": 1.2, "segregation_energy_eV": -2.7}}, {"form": "off its site, 1.0 Å from the plane, with one Si site (the tightest) left empty 3.1 Å away", "such_places_per_nm2": 1.7, "r²SCAN": {"site_without_the_guest": {"neighbours": "2 O at a mean 1.71 Å", "Voronoi_volume_A3": 11.6}, "guest_off_that_site_A": 3.06, "guest_to_neighbours_A": {"Si": [1.75, 1.75], "Ti": [2.23, 2.24, 2.41]}, "guest_Voronoi_volume_A3": 12.7, "largest_move_of_the_host_A": 1.11, "guest_Bader_charge_e": -2.61, "segregation_energy_eV": -2.27}}, {"form": "off its site, on the plane, with one Si site left empty 2.1 Å away", "such_places_per_nm2": 1.7, "r²SCAN": {"site_without_the_guest": {"neighbours": "4 Si at a mean 2.55 Å, 4 Ti at a mean 2.72 Å and 4 O at a mean 3.54 Å", "Voronoi_volume_A3": 15.7}, "guest_off_that_site_A": 2.12, "guest_to_neighbours_A": {"Si": [1.84, 1.85, 1.9], "Ti": [2.32]}, "guest_Voronoi_volume_A3": 12.0, "largest_move_of_the_host_A": 1.02, "guest_Bader_charge_e": -2.63, "segregation_energy_eV": -2.2}}, {"form": "in place of Si, 1.1 Å from the plane", "such_places_per_nm2": 1.7, "r²SCAN": {"site_without_the_guest": {"neighbours": "5 Si at a mean 2.64 Å and 5 Ti at a mean 2.64 Å", "Voronoi_volume_A3": 14.1}, "guest_off_that_site_A": 1.09, "guest_to_neighbours_A": {"Si": [1.87, 2.1], "Ti": [2.18, 2.25, 2.26]}, "guest_Voronoi_volume_A3": 12.3, "largest_move_of_the_host_A": 0.43, "guest_Bader_charge_e": -2.09, "segregation_energy_eV": -1.46}}, {"form": "off its site, 0.4 Å from the plane, with one Si site (the roomiest) left empty 1.9 Å away", "such_places_per_nm2": 1.7, "r²SCAN": {"site_without_the_guest": {"neighbours": "4 Si at a mean 2.64 Å and 4 Ti at a mean 2.71 Å", "Voronoi_volume_A3": 18.2}, "guest_off_that_site_A": 1.92, "guest_to_neighbours_A": {"Si": [1.8, 1.81], "Ti": [2.22, 2.41]}, "guest_Voronoi_volume_A3": 16.9, "largest_move_of_the_host_A": 0.48, "guest_Bader_charge_e": -2.45, "segregation_energy_eV": -1.42}}], "lowest_form": {"segregation_energy_eV": {"r²SCAN": -2.96, "PBEsol": -2.86, "RPBE": -3.02}, "agreement": "The methods agree on the sign. In r²SCAN, PBEsol and RPBE the interface binds the guest. They span 0.16 eV, or 5% of the largest."}, "cohesion": {"method": "The cell is parted between its two materials by 13 Å of vacuum, with a dipole correction, and relaxed. The change in the work of separation is the guest's energy on the faces less that in its lowest form at the interface (Rice and Wang's measure), so a positive one strengthens it and a negative one embrittles it. This is ideal brittle parting, with no plasticity, and it matters only as far as the guest gathers there. r²SCAN relaxed 3 of the potential's forms on the faces. The two materials stay joined at the cell's second interface.", "lab_check": "This sort missed its lab check, of the sign of a guest's effect on adhesion. With the guest in the lowest form that counted on either face, r²SCAN (in some cases r²SCAN+rVV10) had the right sign in 12 of 13 cases where it lowers a measured adhesion, and in 6 of 11 where it raises one (3 of 11 before we found values on oxides' faces unsound, and stopped counting them). With the guest kept on the wire's face those were 9 of 13 and 9 of 11. Most of the measurements are loose, and a bare face can be far more reactive than a real one.", "doubts": ["The bare oxygen-rich face is far more reactive than a real one, and the lowest way of pairing its oxygens wasn't searched for.", "Some of these results are doubtful; see the notes after them."], "with_the_guest_on_the_face_of_the_wire": {"form": "in place of Si, 1.6 Å beneath the outermost plane of the face of TiSi2, though open to the vacuum", "r²SCAN": {"site_without_the_guest": {"neighbours": "4 Si at a mean 2.73 Å and 5 Ti at a mean 2.70 Å"}, "guest_off_that_site_A": 1.37, "guest_to_neighbours_A": {"Si": [1.79], "Ti": [1.96, 2.25, 2.28, 2.32]}, "largest_move_of_the_host_A": 2.01, "guest_Bader_charge_e": -2.27, "change_in_work_function_eV": 0.25, "segregation_energy_eV": -3.12}, "change_in_work_of_separation_eV_per_guest": {"r²SCAN": -0.16, "PBEsol": -0.43, "RPBE": -0.03}, "at_this_coverage": {"r²SCAN": {"J_m2": -0.04, "percent_of_the_clean_work": -0.7}}, "agreement": "In r²SCAN and PBEsol it lowers the work of this parting, which may not be the easiest. In RPBE the value is within 0.05 eV of zero. They span 0.40 eV, or 93% of the largest."}, "with_the_guest_on_the_face_of_the_other_material": "No value is given. That parting may be the easier one.", "notes_on_the_results": {"doubts": ["In r²SCAN, on the faces, the cell without the guest is magnetic, which may be an artefact.", "The clean TiSi2 parts more easily within itself, so this isn't where the joint would break, and its own atoms may also gain by staying on the other face.", "So its faces are metastable, and the value of a guest that disturbs them is unsure by up to about 1.6 eV."]}}, "structure": {"about": "The lowest form at the interface, relaxed in r²SCAN, in Å, from the guest outwards. The interface is normal to z.", "cell": [[7.115, 4.132, 0.0], [-7.158, 4.132, 0.0], [-1.769, 0.437, 24.259]], "atoms": "C 0.00 0.00 0.00; Si 1.54 -0.97 -0.03; Ti -1.43 0.69 1.25; Ti -0.91 -1.93 -0.10; Ti 1.22 1.78 -0.11; Ti 0.20 -0.05 -2.17; O 1.65 1.48 2.12; O -1.18 -0.12 2.91; Si -3.12 -0.60 -0.20; Si 2.73 0.25 1.65; Si -1.10 3.12 -0.02; O -0.68 -2.53 2.10; Si -2.21 1.34 -2.18; Si 0.11 2.69 -2.17; Si -2.20 -1.42 -2.27; Si 0.24 -2.80 -2.20; Si 2.57 1.33 -2.22; Si 2.59 -1.43 -2.22; Si -0.73 -1.55 3.45; Si 3.85 0.98 -0.14; Ti -3.44 2.02 0.05; O -3.06 1.71 2.03; Si 0.06 -3.96 1.61; O 0.75 -1.50 4.07; Si 1.53 2.43 3.47; O 3.30 -0.23 3.11; Si 0.22 1.34 -4.35; Si 0.16 -1.44 -4.34; Ti -2.19 -0.04 -4.37; O 0.66 1.77 4.64; Ti 2.57 -0.06 -4.36; Ti -4.58 -0.08 -2.24; O -1.71 2.68 4.08; Si -3.17 2.47 3.45; O -1.71 -2.19 4.56; Ti 4.96 -0.04 -2.18; Si 2.52 2.66 -4.35; Si -0.80 2.08 5.28; Si -5.70 0.65 -0.14; Si 2.62 -2.79 -4.36; Si 1.66 -2.08 5.26; O -4.12 -1.42 4.05; O -1.37 0.70 5.86; O -4.06 1.73 4.59; Si -3.16 -1.99 5.23; Si -0.95 -0.76 -6.48; Si 1.33 0.60 -6.50; Si 4.92 -1.46 -4.33; Si 4.99 1.33 -4.35; O 1.71 -1.03 6.48; O 3.45 0.74 5.83; Ti -1.02 1.99 -6.48; Ti 1.39 -2.14 -6.48; O -6.34 -0.36 2.96; O -0.77 3.12 6.51; O -3.17 -0.98 6.49; Si -3.42 0.60 -6.51; Si 1.39 3.37 -6.48; Si -2.24 0.17 7.12; Si 2.58 0.18 7.09; Si 3.81 -0.75 -6.48; Ti 3.75 1.99 -6.48; O 1.61 1.30 7.72; O -0.75 -2.82 7.74; O -1.25 -0.34 8.28; O -6.09 0.68 5.86; O -3.18 1.32 7.75; Ti 7.33 -0.06 -4.33; Si -0.99 0.56 -8.60; Si 1.39 -0.75 -8.63; Si 6.10 0.59 -6.50; Ti -0.97 -2.15 -8.68; O 3.57 -0.32 8.26; Ti 1.38 1.99 -8.68; Si -0.70 -1.71 8.93; Si -3.37 -0.75 -8.62; Si 1.66 2.40 8.92; Si 3.76 0.56 -8.59; Si 1.41 -3.57 -8.59; O 0.80 -1.51 9.47; Ti 3.78 -2.15 -8.68; Si -3.10 2.43 8.93; O -1.59 2.59 9.46; Si -6.97 0.16 7.12; O -5.99 -0.35 8.29; O -3.96 -1.53 9.46; O 0.78 1.95 10.19; O -1.58 -2.14 10.21; Si 6.15 -0.76 -8.63; Si -1.98 1.24 -10.63; Si -0.73 2.11 10.74; Si 0.43 -2.90 -10.64; Ti 0.22 -0.19 -11.04; Si 2.78 1.24 -10.63; Si 1.67 -1.99 10.75; Si -2.23 -1.37 -10.83; O -3.98 2.03 10.21; Si 0.14 2.76 -10.84; Si 2.53 -1.38 -10.82; Si -3.10 -2.00 10.75; O -1.20 0.75 11.44; Ti -4.53 -0.18 -11.05; O 3.57 0.76 11.43; O 1.55 -0.85 11.93; Ti 4.98 -0.19 -11.05; O -3.21 -0.86 11.92; O -0.83 3.26 11.91; O -5.95 0.77 11.43"}, "run_times": ["relaxations with the learned potential PET-MAD, which propose the guest's sites, 3 runs (96 to 108 atoms): 109 to 556 s each on 16 vCPUs (AMD EPYC, Intel Xeon).", "r²SCAN relaxation, 26 runs (96 to 108 atoms): 93 to 2,207 s each on 8 vCPUs (AMD EPYC, Intel Xeon).", "r²SCAN single point, with a search for lower electronic states, in the DFT code, 9 runs (96 to 108 atoms): 337 to 892 s each on 8 vCPUs (AMD EPYC, Intel Xeon).", "PBEsol stresses of the perfect crystal, for its lattice, in the DFT code (6 atoms): 76 s on 16 vCPUs (AMD EPYC).", "PBEsol single point, with a search for lower electronic states, in the DFT code, 4 runs (96 to 108 atoms): 206 to 1,500 s each on 8 vCPUs (AMD EPYC, Intel Xeon).", "RPBE stresses of the perfect crystal, for its lattice, in the DFT code (6 atoms): 59 s on 16 vCPUs (AMD EPYC).", "RPBE single point, with a search for lower electronic states, in the DFT code, 4 runs (96 to 108 atoms): 172 to 320 s each on 8 vCPUs (AMD EPYC).", "r²SCAN single point, with a search for lower electronic states, in the DFT code (108 atoms): 41 s on one H200.", "r²SCAN single point, with a search for lower electronic states, in the DFT code (108 atoms): 1,880 s on 16 vCPUs (Intel Xeon).", "PBEsol single point, with a search for lower electronic states, in the DFT code (108 atoms): 541 s on 16 vCPUs (Intel Xeon).", "PBEsol single point, with a search for lower electronic states, in the DFT code (108 atoms): 22 s on one H200.", "RPBE single point, with a search for lower electronic states, in the DFT code (108 atoms): 289 s on 16 vCPUs (AMD EPYC).", "RPBE single point, with a search for lower electronic states, in the DFT code (108 atoms): 28 s on one H200."]}